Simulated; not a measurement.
{"formula": "MgPdSb", "space_group": "F-43m", "property": "electron–phonon coupling and superconductivity", "method": {"name": "Harmonic phonons and their coupling to the electrons by linear response in r²SCAN, without spin–orbit coupling, and then the isotropic Eliashberg equations, with an assumed μ* of 0.13, the conventional value (arXiv:cond-mat/9604124), which we take at the phonons' root mean square energy", "program": "dft", "known_error": "In our tests on 39 superconductors it gave 0.3 to 5.5 times the measured transition temperature, and typically 1.3 times, on 20 its λ was typically 1.5 times the value inferred from experiment, and a few metals that hardly superconduct, or don't, got transitions of up to 12 K."}, "notes": ["The mesh of phonons stands for a supercell 13 Å wide. The electrons' smearing of 0.4 eV, with which the phonons were calculated, can hide a weak charge-density wave. For the sums over the Fermi surface, the phonons and their coupling were interpolated onto a much denser mesh.", "A transition temperature of zero means that none was found down to 0.1 K."], "caution": "Some of these results are doubtful; see the notes after them.", "structure": {"cell": {"a": 6.295}, "sites": [["Mg", "4a", 0, 0, 0], ["Pd", "4c", 0.25, 0.25, 0.25], ["Sb", "4b", 0.5, 0.5, 0.5]], "relaxed_in": "r²SCAN", "starting_structure": "a calculated one from the Materials Project"}, "values": {"electron_phonon_coupling_lambda": 0.35, "lambda_by_the_element_that_moves": {"Mg": 0.06, "Pd": 0.15, "Sb": 0.14}, "three_lowest_branches_share_of_lambda_percent": 50, "most_strongly_coupled_share_of_the_zone_that_gives_half_of_lambda_percent": 37, "superconducting_temperature_K": 0.0, "superconducting_temperature_at_other_mu_star_K": {"0.10": 0.26, "0.16": 0}, "superconducting_temperature_anisotropic_K": 0.0, "sommerfeld_coefficient_with_phonon_enhancement_mJ_per_K2_per_mol_of_formula_units": 3.8, "states_of_both_spins_at_fermi_level_per_eV_per_atom": 0.4, "plasma_energy_eV": 6.3, "root_mean_square_fermi_speed_1e6_m_per_s": 0.89, "coupling_weighted_logarithmic_mean_phonon_energy_meV": 13, "coupling_weighted_root_mean_square_phonon_energy_meV": 16, "lambda_times_mean_square_phonon_energy_meV2": 97, "phonon_energy_below_which_half_of_lambda_lies_meV": 15, "highest_phonon_energy_meV": 29}, "ground_state": {"method": "r²SCAN", "program": "dft", "energy_above_hull_meV_per_atom": 0, "magnetic_order": "none"}, "notes_on_the_results": {"notes": ["With an eighth of the points on the mesh for the Fermi surface, λ comes out within 1%. The full mesh's density of states is within 3% of the converged one. The phonons' own mesh wasn't refined. The phonons were calculated directly at none of the wavevectors that would double the primitive cell, so an instability there could be missed."]}, "run_times": {"this_property": ["r²SCAN single point (3 atoms, 5×5×5 k-mesh): 4 s on 4 vCPUs (Intel Xeon 6975P-C).", "r²SCAN relaxation, 2 runs (3 atoms, 3 steps): 5 s (9×9×9 k-mesh) and 17 s (15×15×15 k-mesh) on 4 vCPUs (Intel Xeon).", "r²SCAN DFPT electron–phonon coupling with its ground state, Boltzmann resistivity and Eliashberg equations (3 atoms, 9×9×9 k-mesh, 3×3×3 q-mesh, 22×22×22 fine k- and q-mesh): 3.3 min on 16 vCPUs (AMD EPYC).", "Together these used 54 vCPU-minutes."]}}